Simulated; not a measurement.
{"formula": "TmCuB5O10", "space_group": "Ibam", "property": "effective masses", "method": {"name": "r²SCAN without spin–orbit coupling or phonons, as the bare bands' conductivity masses, averaged over each edge's carriers at 300 K", "program": "Our DFT code and BoltzTraP2 26.3.1", "known_error": "We have no test on magnets or on bands as narrow as its electrons' and holes', whose masses depend strongly on the functional, and whose real carriers often hop as small polarons."}, "notes": ["A carrier's mass is the harmonic mean over directions.", "The distance to the next band is the least at one k-point, among the states within 0.1 eV of the edge.", "A density-of-states mass is that of one band with both spins which would hold as many carriers.", "Real 4f levels, which are left out, can lie within the gap, and then take the place of a band edge.", "The moments are held in their order, which a real crystal may have lost at 300 K. Another order, even of nearly the same energy, can halve or double a heavy mass.", "Values are capped at 50 mₑ. A heavier mass is only rough, and the interpolation's noise can make it far too light.", "Coordinates of k are in the reciprocal axes of the conventional cell.", "The remaining notes are on the crystal's structure and ground state.", "Tm is calculated as trivalent, with its 4f electrons held in the core, so their moment and levels are left out. Its PAW file is pslibrary's, regenerated with an added f projector that was set by agreement with VASP.", "Tm's empty 4f level may really lie below the conduction band, and narrow the gap.", "r²SCAN can choose the wrong magnetic order, or give one to a crystal that really has none."], "caution": "Some of these results are doubtful; see the notes after them.", "values": {"electron_mass_mₑ": 45, "electron_masses_by_direction_mₑ": {"along b": 26, "along c": 39, "along a": "over 50"}, "electron_density_of_states_mass_mₑ": 15, "effective_density_of_conduction_states_at_300_K_per_cm3": 1.5e+21, "conduction_bottom_at": "near k = (0, 0.54, 0)", "distance_to_the_next_conduction_band_of_its_spin_eV": 0.0, "distance_to_the_conduction_bottom_of_the_other_spin_eV": 3.3, "hole_mass_mₑ": 8.3, "hole_masses_by_direction_mₑ": {"along b": 4.3, "along a": 14, "along c": 18}, "hole_density_of_states_mass_mₑ": 4.6, "effective_density_of_valence_states_at_300_K_per_cm3": 2.5e+20, "valence_top_at": "Γ", "distance_to_the_next_valence_band_of_its_spin_eV": 0.03, "distance_to_the_valence_top_of_the_other_spin_eV": 0.22}, "structure": {"cell": {"a": 6.164, "b": 8.478, "c": 12.6}, "sites": [["Tm", "4a", 0, 0, 0.25], ["Cu", "4c", 0, 0, 0], ["B", "4b", 0.5, 0, 0.25], ["B", "16k", 0.1175, 0.308, 0.0992], ["O", "8j", 0.1486, 0.3751, 0], ["O", "16k", 0.0639, 0.1556, 0.1119], ["O", "16k", 0.1513, 0.4052, 0.1863]], "relaxed_in": "r²SCAN", "starting_structure": "a measured one from the Crystallography Open Database"}, "ground_state": {"method": "r²SCAN", "program": "our DFT code", "energy_above_hull_meV_per_atom": 22, "magnetic_order_without_4f_moments": "ferromagnetic", "kind_of_order_is_decided_in_this_method": false}, "notes_on_the_results": {"notes": ["Electrons, whose edge lies at a point near k = (0, 0.54, 0): 26.0 mₑ along b, 39.3 along c and 360 along a, with a harmonic mean of 44.9. Their density-of-states mass, that of one band with both spins which would hold as many carriers as all their valleys do, is 15.3 mₑ. At the edge's own wavevector, the next band of its spin lies 0.06 eV higher. Among the states within 0.1 eV of the edge, that vertical distance falls to zero. The other spin's edge lies about 3.30 eV higher.", "HSE06 puts the valence top in the other spin, so the holes' masses may differ from these.", "The gap of these bands, 1.76 eV, is well under HSE06's, 4.40, but HSE06 can overstate the gaps of such compounds, so either may be the nearer.", "A check of the slopes at some points suggests that the interpolation makes the electrons about 12% too heavy.", "The remaining notes are on the crystal's structure and ground state.", "The crystal's relaxation began in space group Iba2 with 34 atoms in the primitive cell, and ended within 0.03 Å of the higher symmetry of space group Ibam.", "The magnetic order is undecided, since the lowest states are too close to rank with confidence.", "The gap depends on the order: in r²SCAN and on the same k-points, another state, with opposed spins and no net moment, has a gap that is 0.12 eV wider.", "Without a U, the gap in r²SCAN of a compound with moments on an open d shell can be several times too narrow."]}, "run_times": {"this_property": ["Our DFT code, r²SCAN single point with band energies, 6 runs (34 atoms, 135 k-points, spin-polarised): from 39 s (bands at 6 k-points) to 2.8 min (bands at 320 k-points) on 16 vCPUs (AMD EPYC), summing to 9.3 min.", "BoltzTraP2, band interpolation and Boltzmann transport (34 atoms, 6 bands, 150 irreducible k-points): 5 s on 4 vCPUs (Intel Xeon).", "Together these used 2.5 vCPU-hours."]}}